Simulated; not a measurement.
{"formula": "Fe6O7F5", "space_group": "C2", "property": "band gap and magnetic moments under pressure", "method": {"name": "r²SCAN+U (U = 2.5 eV on Fe), from cells of slightly less and more volume with the shape and atoms relaxed, at 0 K", "program": "dft", "known_error": "In our tests of r²SCAN on nine mostly stiff crystals without moments, the gap's dE/d ln V was on average 1.0 eV from the measured one and its dE/dP 7 meV per GPa, though a soft crystal's error per GPa can be many times that, and those tests say nothing of a magnet's slopes."}, "notes": ["The remaining notes are on the crystal's structure and ground state.", "In our tests on oxides, the gap in r²SCAN with a U missed measured ones by 0.5 eV on average, and was about as often too wide as too narrow.", "r²SCAN+U can choose the wrong magnetic order, or give one to a crystal that really has none."], "caution": "Some of these results are doubtful; see the notes after them.", "structure": {"cell": {"a": 9.09, "b": 6.402, "c": 7.495, "beta": 115.72}, "sites": [["Fe", "2a", 0, 0, 0], ["Fe", "2b", 0, 0.0325, 0.5], ["Fe", "4c", 0.1599, 0.5352, 0.6804], ["Fe", "4c", 0.1893, 0.539, 0.1497], ["O", "2a", 0, 0.7109, 0], ["O", "4c", 0.1515, 0.228, 0.6583], ["O", "4c", 0.1524, 0.8397, 0.6598], ["O", "4c", 0.227, 0.0282, 0.0395], ["F", "2a", 0, 0.3232, 0], ["F", "4c", 0.074, 0.5312, 0.3737], ["F", "4c", 0.1082, 0.0323, 0.2992]], "relaxed_in": "r²SCAN+U (U = 2.5 eV on Fe)", "starting_structure": "a calculated one from the Materials Project"}, "values": {"gap_slope_with_pressure_meV_per_GPa": -8.6, "gap_slope_with_log_volume_eV": 1.01, "least_direct_gap_slope_with_log_volume_eV": 0.88, "log_moment_slope_with_log_volume": 0.16, "hydrostatic_bulk_modulus_GPa": 117}, "ground_state": {"method": "r²SCAN+U", "program": "dft", "energy_above_hull_meV_per_atom": 48, "band_gap_eV": 0.76, "magnetic_order": "ferrimagnetic"}, "notes_on_the_results": {"notes": ["With 2% less and more volume (steps of 0.02 in ln V), and the shape and atoms relaxed, in the same magnetic order, the pressure changes by +2.66 and −2.03 GPa, which is a bulk modulus of 117 GPa. Each 1% of volume changes a by 0.41%, b by 0.28% and c by 0.58%, and the angles too.", "The r²SCAN+U gap changes by −21 meV when squeezed and by +20 meV when stretched, so dE/d ln V is 1.01 eV and dE/dP is −8.6 meV per GPa.", "The least direct gap changes by −17 meV when squeezed and by +18 meV when stretched, so its dE/d ln V is 0.88 eV and its dE/dP is −7.5 meV per GPa.", "The integral of the spin density's size, which is 1.47 μB per atom, changes by −0.33% when squeezed and by +0.31% when stretched, so d ln m/d ln V is 0.16. The net moment doesn't change.", "A slope of under 1 eV in the volume is within the method's error, so even its sign is unsure."]}, "run_times": {"this_property": ["r²SCAN+U relaxation in a fixed cell, 9 runs (18 atoms, 192 k-points, spin-polarised): from 38 s (3 steps) to 89 s (4 steps) on 16 vCPUs (AMD EPYC), summing to 8.8 min.", "r²SCAN+U single point with band energies, 3 runs (18 atoms, 192 k-points, spin-polarised): from 26 s (bands at 64 k-points) to 28 s (bands at 62 k-points) on 16 vCPUs (AMD EPYC), summing to 81 s.", "Together these used 2.7 vCPU-hours."]}}